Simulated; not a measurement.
{"material": "amorphous Sb₃₃Sn₁₅Se₅₂", "family": "selector and phase-change alloys", "design": {"base": "Se", "second": "Sn", "second_percent": 15, "third": "Sb", "third_percent": 33, "fourth": null, "fourth_percent": 0}, "nominal_atomic_percent": {"Sb": 33.0, "Se": 52.0, "Sn": 15.0}, "method": "One cell of this glass, which learned potentials quenched from the melt and DFT then relaxed. One cell's values scatter about the glass's. The melts were cooled under a load, which was chosen to bring six trial glasses near their measured densities. So fast a quench leaves more disorder than a real glass has, and the composition may really crystallise or unmix. VASP then calculated the cells in r²SCAN+rVV10 at one k-point, without spin. A cell counts as relaxed if no force is over 0.15 eV/Å. A learned potential proposes how the ions follow a strain or a field, and directions in which it slides are pinned. That can leave one cell's modulus a fifth too high. The moduli are Voigt's averages, an upper bound. Neighbours are counted within 0.4 Å of the sum of their covalent radii but not across four-membered rings, and their means are over the atoms. The mean bond length averages each kind of bond's median. The formation energy is from the elements' crystals and molecules, whose runs had their own cutoff and k-meshes, with no correction. The electrons' responses are plain r²SCAN's. The spectrum is of independent electrons on a finer mesh, with the empty bands raised by HSE06's shift. Tauc's line is fitted where α is 100,000 to 400,000 per cm. The index is at 1550 nm, from that spectrum alone. The index leaves out the defects' absorption, below the Tauc gap or under 0.25 eV in r²SCAN. A nearly gapless cell's index can be a fifth from the others'.", "check_against_measurements": {"summary": "Against measurements on chalcogenide films and glasses, this method's mean error, and its root-mean-square error in a change, were: density 3% low and 4% (32 cases, and 1 with no value); Young's modulus 14% low and 20% (32 cases); index 7% high and 11% (18 cases); dielectric constant κ 4% high and 24% (8 cases, and 2 with no value); Tauc gap 22% low and 29% (27 cases). Over amorphous materials of all sorts, they were 1% high and 2% for 50 bond lengths, and 1% high and 13% for 53 coordination numbers. Between like materials the Tauc gap did no better than predicting no change. There were too few cases to judge dielectric constant κ. No formation energy or thermal conductivity was compared.", "properties": {"density": {"bar": "met", "least_change_taken_as_resolved": "10%"}, "Young's modulus": {"bar": "missed, with an error in a change of 20%, against a bar of 13% and 44% for predicting no change", "least_change_taken_as_resolved": "22%"}, "refractive index": {"bar": "missed, with an error in a change of 11%, against a bar of 3.5% and 22% for predicting no change", "least_change_taken_as_resolved": "13%"}, "mean bond length": {"bar": "missed, with an error in a change of 2.7% among films, against a bar of 2% and 22% for predicting no change", "least_change_taken_as_resolved": "4%"}, "mean coordination number": {"bar": "missed, with an error in a change of 13% (15% among films), against a bar of 10% and 69% for predicting no change", "least_change_taken_as_resolved": "17%"}}, "failed": {"Tauc gap, between like materials": "an error in a change of 29%, against a bar of 9% and 24% for predicting no change"}}, "atoms_in_the_cell": {"Sb": 32, "Se": 51, "Sn": 15}, "density_g_per_cm3": 5.538, "youngs_modulus_gpa": 24.327, "mean_coordination": 2.673, "mean_bond_length_angstrom": 2.72, "formation_energy_ev_per_atom": -0.225, "bulk_modulus_gpa": 18.926, "shear_modulus_gpa": 9.46, "failures": [], "structure_from_the_learned_potential": {"cubic_cell_side_angstrom": 14.215, "positions_angstrom": {"Sb": [[13.575, 7.8, 8.517], [2.04, 1.105, 9.274], [14.163, 6.96, 0.807], [7.106, 9.716, 6.259], [12.807, 10.365, 4.832], [5.535, 3.243, 10.399], [2.381, 10.509, 2.692], [0.379, 14.206, 2.907], [1.265, 11.296, 9.957], [5.88, 8.574, 11.122], [9.293, 3.587, 9.71], [3.841, 6.125, 5.15], [9.955, 13.356, 11.675], [10.714, 7.099, 13.05], [8.166, 7.112, 10.119], [11.055, 1.069, 1.627], [8.56, 10.975, 12.548], [11.825, 1.94, 5.714], [8.987, 10.144, 4.047], [5.218, 12.83, 3.842], [9.507, 9.919, 7.924], [9.13, 8.45, 0.862], [1.85, 1.982, 4.473], [13.627, 2.503, 1.727], [11.995, 13.496, 13.778], [6.826, 7.413, 3.38], [12.829, 4.009, 8.527], [12.532, 13.56, 8.783], [14.125, 6.854, 4.952], [4.894, 0.946, 0.465], [9.113, 12.943, 4.949], [7.872, 3.326, 1.641]], "Se": [[7.355, 7.072, 5.908], [3.056, 12.185, 8.355], [13.966, 2.045, 13.315], [0.553, 1.064, 7.045], [5.027, 8.743, 8.682], [9.709, 2.604, 14.151], [6.797, 7.727, 0.022], [7.24, 10.933, 10.301], [3.732, 0.377, 5.429], [4.223, 6.303, 11.723], [0.812, 9.185, 5.647], [6.891, 1.06, 2.624], [0.196, 14.035, 10.631], [0.555, 5.729, 12.754], [11.549, 2.433, 10.38], [7.764, 2.008, 11.164], [5.941, 3.356, 13.924], [3.317, 0.697, 12.35], [3.409, 12.573, 1.376], [3.628, 8.632, 1.46], [10.01, 8.99, 11.36], [1.807, 5.849, 3.519], [13.439, 3.588, 4.632], [10.009, 12.411, 7.326], [8.666, 5.453, 12.041], [12.169, 5.391, 1.254], [6.743, 12.958, 6.045], [1.602, 8.465, 9.694], [12.541, 8.765, 2.779], [9.022, 6.367, 2.469], [10.961, 8.838, 5.91], [0.688, 5.911, 7.277], [11.614, 11.795, 10.426], [13.639, 11.453, 7.732], [9.103, 1.758, 7.624], [9.853, 2.945, 4.079], [6.723, 13.556, 13.211], [10.906, 11.521, 0.881], [5.49, 5.087, 3.348], [3.984, 10.728, 4.757], [10.707, 5.156, 7.15], [7.061, 11.219, 2.329], [2.927, 2.472, 1.871], [12.442, 13.968, 4.428], [13.106, 8.758, 13.371], [3.544, 3.977, 6.495], [3.288, 11.103, 11.965], [5.218, 1.493, 8.447], [1.42, 3.538, 10.051], [6.48, 5.089, 8.86], [12.47, 6.048, 10.106]], "Sn": [[5.117, 12.904, 10.97], [8.355, 13.385, 1.199], [7.547, 0.089, 9.039], [12.271, 4.203, 12.783], [1.746, 12.893, 13.405], [2.183, 7.982, 12.407], [3.89, 4.826, 0.893], [2.09, 3.332, 12.697], [1.447, 12.73, 6.236], [8.368, 3.974, 6.196], [11.288, 5.376, 4.323], [5.591, 2.354, 5.876], [5.458, 10.154, 0.139], [3.791, 6.384, 9.004], [13.399, 10.653, 1.036]]}}, "structure_relaxed_by_dft": {"cubic_cell_side_angstrom": 14.277, "positions_angstrom": {"Sb": [[13.659, 7.696, 8.43], [2.204, 0.897, 9.597], [14.252, 7.002, 0.748], [7.325, 9.98, 6.334], [12.926, 10.273, 4.917], [5.61, 3.201, 10.343], [2.373, 10.726, 2.683], [0.487, 14.201, 2.825], [1.22, 11.356, 10.018], [5.925, 8.672, 11.325], [9.424, 3.579, 9.575], [3.675, 5.945, 5.201], [10.125, 13.479, 11.78], [10.682, 6.916, 13.147], [8.291, 7.285, 10.334], [11.146, 1.241, 1.624], [8.432, 11.438, 12.908], [12.283, 1.209, 6.014], [9.14, 10.471, 4.069], [5.316, 12.897, 3.666], [9.746, 9.699, 7.971], [9.138, 8.462, 0.792], [1.755, 1.935, 4.649], [13.801, 2.513, 1.807], [12.115, 13.69, 13.874], [6.537, 7.638, 3.309], [13.215, 3.732, 8.881], [12.155, 13.127, 8.752], [14.119, 6.727, 4.834], [5.063, 1.478, 0.442], [9.236, 13.358, 4.544], [8.154, 3.777, 1.811]], "Se": [[6.965, 7.339, 5.953], [3.014, 12.319, 8.413], [14.139, 2.08, 13.444], [0.519, 0.911, 6.876], [5.118, 9.017, 8.894], [9.89, 2.847, 14.243], [6.759, 7.61, 0.206], [7.403, 10.927, 10.56], [3.665, 0.264, 5.367], [4.184, 6.31, 11.562], [0.907, 9.022, 5.552], [6.885, 1.444, 2.386], [0.202, 13.935, 10.721], [0.451, 5.843, 12.656], [11.634, 2.286, 10.469], [7.817, 1.989, 11.159], [5.93, 3.76, 13.811], [3.481, 0.891, 11.959], [3.531, 12.592, 1.304], [3.504, 8.715, 1.486], [10.083, 8.871, 11.548], [1.698, 5.513, 3.498], [13.156, 3.274, 4.756], [9.97, 12.238, 7.557], [8.655, 5.44, 12.118], [12.339, 5.367, 1.301], [6.935, 13.293, 5.827], [1.625, 8.427, 9.642], [12.588, 8.785, 2.749], [9.033, 6.929, 2.937], [11.194, 8.624, 5.961], [0.677, 5.801, 7.172], [11.76, 11.678, 10.85], [13.685, 11.322, 7.715], [8.976, 1.938, 7.536], [9.399, 3.074, 4.03], [6.59, 13.329, 13.372], [11.134, 11.722, 0.99], [5.466, 5.19, 3.33], [4.091, 10.864, 4.739], [10.26, 5.286, 7.128], [7.119, 11.111, 2.359], [3.129, 2.59, 1.859], [12.525, 13.719, 4.131], [13.103, 8.781, 13.434], [3.603, 3.758, 6.496], [3.137, 11.277, 12.031], [5.253, 1.347, 8.468], [1.359, 3.49, 10.084], [6.645, 5.097, 8.917], [12.441, 5.946, 9.987]], "Sn": [[5.268, 12.85, 11.043], [8.631, 13.528, 1.627], [7.679, 0.094, 9.043], [12.293, 4.177, 12.951], [1.728, 13.361, 13.242], [2.187, 8.006, 12.344], [3.943, 5.056, 0.881], [2.059, 3.587, 12.8], [1.534, 12.575, 6.16], [7.878, 4.448, 6.292], [11.086, 5.149, 4.536], [5.735, 2.05, 5.868], [5.389, 10.16, 0.183], [3.9, 6.644, 8.863], [13.572, 10.636, 1.048]]}}, "run_times": ["melt and quench on a learned NEP in LAMMPS, and an anneal on PET-MAD-S 1.6, 6 runs (98 to 102 atoms): 1,102 to 1,351 s each on 4 vCPUs (AMD EPYC).", "r²SCAN+rVV10 relaxation in VASP, 5 runs (98 to 102 atoms): 437 to 1,344 s each on 16 vCPUs (AMD EPYC, Intel Xeon).", "r²SCAN response to a field in VASP, 2 runs (98 to 102 atoms): 2,811 to 2,894 s each on 16 vCPUs (AMD EPYC, Intel Xeon).", "r²SCAN+rVV10 force constants in VASP (102 atoms): 897 s on 16 vCPUs (AMD EPYC).", "r²SCAN+rVV10 elastic constants in VASP, 5 runs (98 to 102 atoms): 839 to 2,397 s each on 16 vCPUs (AMD EPYC, Intel Xeon).", "HSE06 levels in VASP, 3 runs (98 to 102 atoms): 176 to 334 s each on 16 vCPUs (AMD EPYC, Intel Xeon).", "r²SCAN optical spectrum in VASP, 3 runs (98 to 102 atoms): 360 to 477 s each on 16 vCPUs (AMD EPYC, Intel Xeon).", "r²SCAN response to a field in VASP, with no result: 5,291 s on 16 vCPUs (Intel Xeon)."]}